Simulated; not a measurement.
{"formula": "Ba3Mg2Ag2Au4", "space_group": "P-3m1", "property": "Mössbauer parameters", "of": {"nucleus": "197Au"}, "method": {"name": "r²SCAN", "program": "dft", "known_error": "Those of linear gold(I) were 11 to 38% too small, and those of square-planar gold(III) up to 1.9 mm/s off, most of all where the measured one is near zero."}, "notes": ["Spin–orbit coupling is left out, which can move the gradients at and beside Au. In our tests it moved some heavy elements' by next to nothing, and Bi's in Bi₂Se₃ by over half.", "The line was fitted to shifts from −1.47 to +2.45 mm/s, so one outside that range may be further off."], "structure": {"cell": {"a": 4.759, "c": 16.134}, "sites": [["Ba", "1a", 0, 0, 0], ["Ba", "2c", 0, 0, 0.2713], ["Mg", "2d", "1/3", "2/3", 0.4393], ["Ag", "2d", "1/3", "2/3", 0.8643], ["Au", "2d", "1/3", "2/3", 0.134], ["Au", "2d", "1/3", "2/3", 0.605]], "relaxed_in": "r²SCAN", "starting_structure": "a calculated one from the Alexandria database"}, "values": {"sites": {"Au1": {"isomer_shift_mm_per_s": null, "quadrupole_splitting_mm_per_s": 2.6, "Vzz_1e21_V_per_m2": 24.5, "asymmetry": 0, "Vzz_axis": "along c"}, "Au2": {"isomer_shift_mm_per_s": null, "quadrupole_splitting_mm_per_s": 1.02, "Vzz_1e21_V_per_m2": 9.62, "asymmetry": 0, "Vzz_axis": "along c (towards a neighbouring Mg)"}}}, "ground_state": {"method": "r²SCAN", "program": "dft", "energy_above_hull_meV_per_atom": 56, "magnetic_order": "none"}, "notes_on_the_results": {"notes": ["The parameters are for atoms at rest. Velocities are for the γ ray of 77.3 keV. The splitting has the sign of eQVzz, for the ground level's tabulated quadrupole moment Q of +547 mb (Stone, IAEA, INDC(NDS)-0833, 2021). A site's number counts its element's sites in the structure's order.", "At Au1 the isomer shift comes out as +5.97 mm/s.", "At Au2 the isomer shift comes out as +7.26 mm/s.", "By Löwdin's projections in the DFT code, Au1's d orbitals hold 9.76 electrons, and dxy + dx²−y² − (dxz + dyz)/2 − dz² is 0.00, with z along the axis of Vzz; Au2's d orbitals hold 9.81 electrons, and dxy + dx²−y² − (dxz + dyz)/2 − dz² is +0.01, with z along the axis of Vzz. These counts move charge from anions to cations, so they compare only between sites with like neighbours, and to about 0.03 electron. A positive imbalance makes Vzz more positive, but uneven p orbitals, which aren't counted, often outweigh it.", "The isomer shift is against a source in Pt, from the density at the nucleus by a straight line that is fitted to the measured shifts of 12 sites. It misses those by nearly a fifth of their range, so the shift isn't given as a value."]}, "run_times": {"this_property": ["r²SCAN single point with electric field gradients (11 atoms, 784 k-points): 60 s on 4 vCPUs (Intel Xeon).", "r²SCAN single point with electric field gradients on a coarser k-mesh as a check (11 atoms, 324 k-points): 29 s on 4 vCPUs (Intel Xeon).", "r²SCAN single point (11 atoms, 324 k-points): 28 s on 4 vCPUs (AMD EPYC).", "Together these used 7.8 vCPU-minutes."]}}